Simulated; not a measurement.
{"formula": "TlCu2IBr2", "space_group": "P2_1/m", "property": "effective masses", "method": {"name": "r²SCAN+rVV10 without spin–orbit coupling or phonons, as the bare bands' conductivity masses, averaged over each edge's carriers at 300 K", "program": "The DFT code and BoltzTraP2 26.3.1", "known_error": "Without spin–orbit coupling, masses in compounds of Tl, Pb, Bi, Po or At can be far off, and in our tests on two lead chalcogenides were about four times the measured ones or more."}, "notes": ["A carrier's mass is the harmonic mean over directions.", "The distance to the next band is the least at one k-point, among the states within 0.1 eV of the edge.", "Spin–orbit coupling on its heavy atoms can change the masses markedly.", "Coordinates of k are in the reciprocal axes of the conventional cell.", "The remaining notes are on the crystal's structure and ground state.", "r²SCAN binds monovalent Cu in halides too weakly against divalent Cu and the metal, by 0.3 to 0.5 eV for each Cu atom in our tests against measurement. So it makes the real CuCl, CuBr and CuI unstable, and halides with less Cu too stable.", "r²SCAN+rVV10 puts Cu's and Ag's filled d levels too high, so such a compound's gap is typically 1 to 2 eV too narrow, and can close.", "With spin–orbit coupling a gap in r²SCAN+rVV10 is usually too narrow, so it needn't be nearer the real one than the gap without."], "caution": "Some of these results are doubtful; see the notes after them.", "structure": {"cell": {"a": 7.751, "b": 5.333, "c": 8.281, "beta": 110.07}, "sites": [["Tl", "2e", 0.1695, 0.25, 0.3481], ["Cu", "4f", 0.3929, 0.5003, 0.8438], ["I", "2e", 0.7051, 0.25, 0.9226], ["Br", "2e", 0.1061, 0.25, 0.7132], ["Br", "2e", 0.6142, 0.25, 0.4103]], "relaxed_in": "r²SCAN+rVV10", "starting_structure": "a calculated one, made by putting other elements into a structure from the Materials Project or the Crystallography Open Database and relaxing it with the learned potential PET-OMat"}, "values": {"electron_mass_mₑ": 0.48, "electron_masses_by_direction_mₑ": {"at 4° from [10−1]": 0.34, "along b": 0.51, "at 8° from [101]": 0.76}, "electron_density_of_states_mass_mₑ": 0.49, "effective_density_of_conduction_states_at_300_K_per_cm3": 8.6e+18, "conduction_bottom_at": "zone-boundary point k = (0, 0, 0.5)", "distance_to_the_next_conduction_band_eV": 0.88, "hole_mass_mₑ": 2.8, "hole_masses_by_direction_mₑ": {"at 12° from c": 1.9, "along b": 2.6, "at 12° from the normal to the bc plane": 5.9}, "hole_density_of_states_mass_mₑ": 3.9, "effective_density_of_valence_states_at_300_K_per_cm3": 1.9e+20, "valence_top_at": "Γ", "distance_to_the_next_valence_band_eV": 0.01}, "ground_state": {"method": "r²SCAN+rVV10", "program": "dft", "energy_above_hull_meV_per_atom": 5, "magnetic_order": "none"}, "notes_on_the_results": {"notes": ["HSE06 puts the valence top near k = (0.02, 0.36, 0), so the holes' masses may differ from these."]}, "run_times": {"this_property": ["r²SCAN+rVV10 single point with band energies, 6 runs (12 atoms, 36 k-points): from 12 s (bands at 53 k-points) to 38 s (bands at 320 k-points) on 16 vCPUs (Intel Xeon), summing to 2.3 min.", "BoltzTraP2, band interpolation and Boltzmann transport (12 atoms, 7 bands, 709 irreducible k-points): 22 s on 4 vCPUs (Intel Xeon).", "Together these used 39 vCPU-minutes."]}}